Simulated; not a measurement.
{"formula": "BaScIn2", "space_group": "P4/mmm", "property": "optical response and colour of a metal", "method": {"name": "r²SCAN", "program": "dft", "known_error": "In our tests on 21 metals, its reflectance near 633 nm missed the measured one by 4 percentage points in the median, but by 19 to 28 in copper, TiN and AuAl₂, and in an earlier test by 38 in VN."}, "notes": ["The spectrum is that of independent particles, without local fields or spin–orbit coupling. The free electrons' damping isn't calculated, but taken as 0.1 eV. The transitions between bands are smeared by 0.1 eV, and their lifetimes, which would smooth peaks and dips, are left out.", "A reflectance is a flat surface's at normal incidence, and the colour is that of its mirror reflection in daylight. They and ε are means over polarisations. The film is free-standing and has that mean ε, and the sunlight is AM1.5G. The sphere is far smaller than the wavelength, and a value for a range is a mean over photon energy.", "The lowest plasmon is taken as the first energy at which ε₁ rises through zero with an ε₂ under 2, or under 5 if that zero is sharp. The strongest peak of energy loss can lie far higher. Over 8 eV ε₁ often grazes zero, so the plasmon can be many eV wide, and another zero could have counted. Its energy hasn't been tested against measurement."], "values": {"unscreened_plasma_energy_of_free_electrons_eV": 4.07, "least_unscreened_plasma_energy_over_polarisations_eV": 3.04, "polarisation_of_plasmon_and_onset": "across c", "lowest_plasmon_eV": 10.62, "interband_onset_eV": null, "reflectance_percent": {"450 nm": 47, "550 nm": 56, "633 nm": 59, "650 nm": 60}, "permittivity_at_633_nm": {"ε1": -5.0, "ε2": 20}, "interband_ε2": {"0.5 eV": 18, "0.75 eV": 13, "1 eV": 16, "1.25 eV": 20, "1.5 eV": 24, "2 eV": 19, "3 eV": 11, "5 eV": 6.5}, "plasmonic_quality_−ε1/ε2_at_633_nm": 0.25, "colour_CIELAB": {"L*": 80, "a*": -2, "b*": 8, "C*": 8}, "sunlight_absorbed_by_an_opaque_piece_percent": 45, "daylight_through_a_10_nm_film_percent": 27, "width_of_hyperbolic_range_eV": 0.0, "absorption_of_a_small_sphere_in_water_um2_per_um3": {"400 to 700 nm": 19, "700 to 1350 nm": 5.6}, "mean_interband_ε2_from_800_to_2500_nm": 17}, "structure": {"cell": {"a": 3.816, "c": 8.056}, "sites": [["Ba", "1a", 0, 0, 0], ["Sc", "1b", 0, 0, 0.5], ["In", "2h", 0.5, 0.5, 0.307]], "relaxed_in": "r²SCAN", "starting_structure": "a calculated one from the Alexandria database"}, "ground_state": {"method": "r²SCAN", "program": "dft", "energy_above_hull_meV_per_atom": 62, "magnetic_order": "none"}, "notes_on_the_results": {"notes": ["The free electrons' plasma energy is 4.07 eV (4.5 across c and 3.0 along c). The plasmon is given for light polarised across c, where the crystal conducts best. That polarisation's ε₁ first rises through zero at 1.04 eV, but with an ε₂ of 17 that is too damped to count as a plasmon. The lowest zero that is sharp, or has little loss, is the plasmon at 10.62 eV.", "Up to 8 eV, the mean ε₂ of the transitions between bands has a local peak of 27 at 1.7 eV. For light polarised across c, the ε₂ of the transitions between bands is already over 1 at 0.3 eV, the lowest energy that is looked at, so no onset is given. A clear window, in which it stays under 1 just above the plasmon, is looked for only where the plasmon lies under 5 eV.", "At 633 nm, depending on the polarisation, it reflects 58% across c and 60% along c, a contrast of 2 points.", "The absorption of a small sphere of it in water has no strong, clear peak between 0.5 and 5 eV, but rises to 74 μm² per μm³ by 5 eV. The sphere's plasmon needs ε₁ near −3.5 and a small ε₂.", "From 0.64 eV to 1.03 eV, ε₁ is negative for one polarisation and positive for another, and that is the widest of several such stretches. But to count as hyperbolic it has to be larger in size than ε₂ in both, and no such range is 0.05 eV wide. Within that stretch it comes nearest at 0.88 eV, where ε is −6.9 + 15i across c and 8.8 + 19i along c."]}, "run_times": {"this_property": ["r²SCAN single point with independent-particle optics (4 atoms, 512 k-points, 68 bands, k·p interpolation between the k-points): 44 s on 4 vCPUs (AMD EPYC)."]}}